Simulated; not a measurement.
{"property": "binding energies and charge levels of a defect pair", "host": "bulk 2H-WSe₂", "formula": "WSe2", "space_group": "P6_3/mmc", "defect": "N on a site of Se next to Re on a site of W", "symbol": "N_Se–Re_W", "method": "The defects' values and the gaps are calculated by DFT, and not measured. The main ones are the hybrid HSE06's, with r²SCAN's beside them where those were obtained. The program is the DFT code, a plane-wave PAW code, at 420 eV, with one mean-value k-point in each supercell. In every functional the cell is held at the measured lattice, and the host's sites and the distances between them are r²SCAN's. At each charge r²SCAN relaxed many starts in the small cell (sites, bonds made or broken, spins and random moves), and the best of those in the main cell. HSE06 then relaxed the best few at the charges that might be stable, with further starts where a carrier might settle on one atom. Charged cells have Kumagai and Oba's correction (Phys. Rev. B 89, 195205), by our own code, with the static permittivity. Band edges are the perfect crystal's in the same functional, a hybrid's from a coarse mesh plus r²SCAN's change to a fine one, and they aren't shifted to the measured gap. As a check of the size, r²SCAN's lowest structures were relaxed again in the large cell. There is no spin–orbit coupling, dispersion term or vibrational energy. Each run's spin is collinear and fixed. Open shells with no net spin were tried only on dangling bonds in a covalent crystal, or where some moments had turned over by themselves. Holes on separate anions were mostly tried only with parallel spins, so their net spin is undecided.", "known_error": "Against 60 measured levels of pairs, most of them in Si and none a deep one in an oxide, this method's HSE06 missed by 0.09 eV on average and by at most 0.42, so close levels or spins may be in the wrong order, and 14 of the 60 came out metastable or at or beyond a band's edge. Against 18 measured binding energies HSE06 missed by 0.21 eV on average and by at most 0.74, nearly always binding too strongly. Other functionals' values weren't checked against measurements. Levels in wide-gap oxides and nitrides are probably less sure, since they move with the share of exact exchange. The large cell moved about 95% of r²SCAN's levels and bindings by 0.09 eV or less, though it tends to move a layered host's further. Searching 61 defects again, with three times the random moves, found a lower state in HSE06 for 5 of them, by 0.2 to 0.5 eV, and at 7 of 183 stable charges.", "definitions": "The two parts are nearest neighbours of their kinds of site, and an interstitial lies beside its partner or on an atom beside it. A binding energy is the separate parts' energy less the pair's, so it's positive where they attract. At a fixed charge the parts share it in the cheapest way that their counted states allow, which may leave a hole (h⁺) or an electron (e⁻) to the crystal. At a given Fermi level each has its own stable charge, and electrons come and go at that level. A neutral defect is the lowest of its neutral state and its charged ones with their carriers given to the crystal, at the band's edge or self-trapped. Each charge has the lowest sites, shape and spin that were found for it, so a level may join states on unlike sites. Levels are thermodynamic. Stable charges, structures and unlabelled values are HSE06's. A level at or just beyond an edge is of a localised state, and may lie inside the real gap, above all where HSE06's is too narrow. Another functional's values are for the same charges, from its own valence band, and may lie outside its own gap. They're left out where no such state was obtained in it, or its lowest isn't counted. A state isn't counted if a carrier has over 30% of its weight spread on the far half of the atoms, so shallow, hydrogen-like levels are missing, and such a donor or acceptor shows as charged across the gap. Nor is one in which the host breaks down at an extreme charge, by joining its anions with more holes than the parts bring or by further atoms leaving their sites, though most that have a milder charge's shape do count, as do most pairs with v_O at +2. Such states weren't searched in full. A state's energy is its cell's less the perfect cell's, with its electrons exchanged at the valence band's top and no reservoir for its atoms. Its nearest atoms are in Å from its middle. An atom's moment is the spin in its share of the cell, which can be a neighbour's dangling bond's. A small v is a vacancy.", "notes_with_values_in_HSE06_unless_they_name_another_method": ["Some of these results are doubtful; see the notes after them."], "band_gap_eV": {"HSE06": 1.45, "r2SCAN": 1.1}, "binding_energies": {"at_fixed_charge": [{"reaction": "N_Se(-1) + Re_W(+1) → N_Se–Re_W(0)", "binding_eV": {"HSE06": 0.33, "r2SCAN": 0.32, "r2SCAN_in_the_large_cell": 0.29}}], "by_fermi_level_in_HSE06": [{"fermi_level": "the valence band's top", "reaction": "N_Se(0) + Re_W(+1) + e⁻ → N_Se–Re_W(0)", "binding_eV": {"HSE06": -0.03}}, {"fermi_level": "mid-gap", "reaction": "N_Se(-1) + Re_W(+1) → N_Se–Re_W(0)", "binding_eV": {"HSE06": 0.33}}, {"fermi_level": "the conduction band's bottom", "reaction": "N_Se(-1) + Re_W(-1) → N_Se–Re_W(0) + 2 e⁻", "binding_eV": {"HSE06": -0.07}}], "between_neutral_defects_in_HSE06": {"binding_eV": {"HSE06": 1.06}, "with_their_carriers_in_the_crystal": []}}, "stable_charges_in_HSE06": [0], "charge_transition_levels": [], "levels_at_or_just_beyond_an_edge_in_HSE06": [{"transition": "(+1/0)", "above_valence_band_eV": {"HSE06": -0.04}, "below_conduction_band_in_HSE06_eV": 1.48}, {"transition": "(0/-1)", "above_valence_band_eV": {"HSE06": 1.45, "r2SCAN": 1.26, "r2SCAN_in_the_large_cell": 1.25}, "below_conduction_band_in_HSE06_eV": 0.0}], "parts_alone": {"N_Se": {"stable_charges_in_HSE06": [0, -1], "charge_transition_levels": [{"transition": "(0/-1)", "above_valence_band_eV": {"HSE06": 0.35, "r2SCAN": 0.23, "r2SCAN_in_the_large_cell": 0.21}, "below_conduction_band_in_HSE06_eV": 1.09}], "levels_at_or_just_beyond_an_edge_in_HSE06": [{"transition": "(+1/0)", "above_valence_band_eV": {"HSE06": -0.05, "r2SCAN": -0.1, "r2SCAN_in_the_large_cell": -0.08}, "below_conduction_band_in_HSE06_eV": 1.5}]}, "Re_W": {"stable_charges_in_HSE06": [1, 0, -1], "charge_transition_levels": [{"transition": "(+1/0)", "above_valence_band_eV": {"HSE06": 1.09, "r2SCAN": 0.91, "r2SCAN_in_the_large_cell": 0.94}, "below_conduction_band_in_HSE06_eV": 0.36}, {"transition": "(0/-1)", "above_valence_band_eV": {"HSE06": 1.41, "r2SCAN": 1.17, "r2SCAN_in_the_large_cell": 1.18}, "below_conduction_band_in_HSE06_eV": 0.04}]}}, "states": [{"method": "HSE06", "charge": 1, "stable_for_fermi_levels_eV": null, "net_spin_μB": 1, "structure": "One N lies 0.75 Å from a 3-fold site of Se, with 2 W at 1.99 Å and 1 Re at 2.01 Å. One Re lies on a 6-fold site of W, with 1 N at 2.01 Å, 5 Se at 2.50 to 2.52 Å and 2 W at 3.03 Å. Those two atoms are 2.01 Å apart. Its largest moments, in μB, are 0.19 on N.", "energy_eV": {"HSE06": 4605.265}, "of_which_Kumagai_Oba_correction_eV": 0.022}, {"method": "HSE06", "charge": 0, "stable_for_fermi_levels_eV": [0.0, 1.45], "net_spin_μB": 0, "structure": "One N lies 0.71 Å from a 3-fold site of Se, with 2 W at 2.01 Å and 1 Re at 2.02 Å. One Re lies on a 6-fold site of W, with 1 N at 2.02 Å, 5 Se at 2.50 to 2.52 Å and 2 W at 3.02 Å. Those two atoms are 2.02 Å apart.", "energy_eV": {"HSE06": 4605.228}, "of_which_Kumagai_Oba_correction_eV": 0, "nearest_atoms": ["N 0.76 0.44 -0.51", "Re -0.76 -0.44 0.51", "W 2.26 -0.44 0.48", "W 0.75 2.18 0.48", "Se 0.75 0.43 2.31", "Se -0.87 -2.37 2.09", "Se -2.49 0.43 2.09", "Se -2.41 0.43 -1.18", "Se -0.84 -2.30 -1.18", "Se 2.35 3.22 -1.20", "Se 3.96 0.43 -1.20", "W 0.77 -3.34 0.45", "W -2.51 2.33 0.45", "Se 2.38 -2.34 -1.20", "Se -0.84 3.23 -1.20", "W -2.51 -3.33 0.44", "W -4.14 -0.51 0.44"]}, {"method": "HSE06", "charge": -1, "stable_for_fermi_levels_eV": null, "net_spin_μB": 1, "structure": "One N lies 0.69 Å from a 3-fold site of Se, with 2 W at 2.00 Å and 1 Re at 2.01 Å. One Re lies on a 6-fold site of W, with 1 N at 2.01 Å, 5 Se at 2.47 to 2.53 Å and 2 W at 2.95 Å. Those two atoms are 2.01 Å apart. Its largest moments, in μB, are 0.60 on Re.", "energy_eV": {"HSE06": 4606.673}, "of_which_Kumagai_Oba_correction_eV": 0.221}], "search": {"charges_tried": [-2, -1, 0, 1, 2], "r2SCAN_relaxations_in_the_small_cell": 177, "r2SCAN_relaxations_in_the_main_cell": 10, "HSE06_relaxations": 3}, "host_crystal": {"lattice": "measured (Schutte et al., Journal of Solid State Chemistry, 1987, doi:10.1016/0022-4596(87)90057-0), with the atoms relaxed in r²SCAN", "primitive_cell_Å": ["3.2820 0.0000 0.0000", "-1.6410 2.8423 0.0000", "0.0000 0.0000 12.9600"], "atoms_Å": ["W 0.0000 1.8949 3.2400", "W 1.6410 0.9474 9.7200", "Se 0.0000 1.8949 8.0526", "Se 1.6410 0.9474 4.9074", "Se 1.6410 0.9474 1.5726", "Se 0.0000 1.8949 11.3874"], "static_permittivity_in_r2SCAN_xx_yy_zz": [14.7, 14.7, 6.8], "supercells": {"small": {"atoms": 72, "nearest_image_Å": 11.4}, "main": {"atoms": 120, "nearest_image_Å": 13.1, "matrix": [[0, -4, 0], [1, 0, 1], [-5, -3, 0]], "k_point": [0.23, 0.27, 0.25]}, "large": {"atoms": 240, "nearest_image_Å": 18.3}}}, "notes_on_the_results": {"notes_with_values_in_HSE06_unless_they_name_another_method": ["HSE06's donor level of Re_W is probably too deep, since a review's effective-mass estimate (Krasheninnikov and others, Beilstein J. Nanotechnol. 17, 454) is 0.1 to 0.2 eV for the ionisation of such dopants in bulk crystals like MoS₂."]}, "run_times": ["search of many r²SCAN relaxations, four at a time, in the small cell, 9 runs (72 atoms): 1,459 to 2,829 s each on 16 vCPUs (AMD EPYC).", "r²SCAN relaxation, in the main cell, 17 runs: 88 to 581 s each on 8 vCPUs (AMD EPYC, Intel Xeon).", "HSE06 band edges, in the primitive cell (6 atoms): 15 s on 32 vCPUs (AMD EPYC).", "r²SCAN band edges, in the primitive cell, 2 runs (6 atoms): 6 to 10 s each on 32 vCPUs (AMD EPYC).", "HSE06 relaxation, in the main cell, 4 runs: 8 to 22 s each on one H100.", "r²SCAN relaxation, in the large cell, 4 runs: 6 to 13 s each on one H100."]}